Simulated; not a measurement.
{"formula": "Y2PtSi2", "space_group": "P4/mbm", "property": "electric field gradients and quadrupole couplings", "method": {"name": "r²SCAN", "program": "dft", "known_error": "These runs use's own PAW data, which differ from the ground state's."}, "notes": ["The gradients are for atoms at rest. Vzz is the tensor's principal value of largest size.", "Spin–orbit coupling is left out, which can move the gradients at and beside Pt. In our tests it moved some heavy elements' by next to nothing, and Bi's in Bi₂Se₃ by over half.", "We haven't compared a gradient at Pt with measurement, so the known error doesn't cover it."], "caution": "Some of these results are doubtful; see the notes after them.", "structure": {"cell": {"a": 6.48, "c": 4.561}, "sites": [["Y", "4g", 0.1739, 0.6739, 0], ["Pt", "2b", 0, 0, 0.5], ["Si", "4h", 0.3657, 0.8657, 0.5]], "relaxed_in": "r²SCAN", "starting_structure": "a calculated one from the Open Quantum Materials Database"}, "values": {"sites": {"Y": {"Vzz_1e21_V_per_m2": -0.88, "asymmetry": 0.54}, "Pt": {"Vzz_1e21_V_per_m2": -17.0, "asymmetry": 0.0, "Vzz_axis": "along c"}, "Si": {"Vzz_1e21_V_per_m2": -3.77, "asymmetry": 0.37}}}, "ground_state": {"method": "r²SCAN", "program": "dft", "energy_above_hull_meV_per_atom": 58, "magnetic_order": "none"}, "notes_on_the_results": {"notes": ["By Löwdin's projections in the DFT code, Pt's d orbitals hold 8.89 electrons, and dxy + dx²−y² − (dxz + dyz)/2 − dz² is −0.27, with z along the axis of Vzz. These counts move charge from anions to cations, so they compare only between sites with like neighbours, and to about 0.03 electron. A positive imbalance makes Vzz more positive, but uneven p orbitals, which aren't counted, often outweigh it.", "The gradient at Pt is what is left of large parts that cancel.", "At Y and Si, a coarser mesh of k-points may change the gradient by up to a quarter, or by 0.04 × 10²¹ V/m² where it is small.", "The remaining notes are on the crystal's structure and ground state.", "Another structure of this formula, one from OQMD in space group C2/m, lies 43 meV per atom below the crystal."]}, "run_times": {"this_property": ["r²SCAN single point with electric field gradients (10 atoms, 2,106 k-points): 2.0 min on 4 vCPUs (Intel Xeon).", "r²SCAN single point with electric field gradients on a coarser k-mesh as a check (10 atoms, 980 k-points): 35 s on 4 vCPUs (Intel Xeon).", "r²SCAN single point (10 atoms, 448 k-points): 29 s on 4 vCPUs (Intel Xeon).", "Together these used 12 vCPU-minutes."]}}